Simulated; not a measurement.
{"property": "capture of carriers at a defect's level", "host": "monoclinic HfO₂", "formula": "HfO2", "space_group": "P2_1/c", "defect": "Ba on a site of Hf next to Nb on a site of Hf", "symbol": "Ba_Hf–Nb_Hf", "level": "(-1/-2)", "series": ["Capture at the levels of Ba_Hf–Nb_Hf in monoclinic HfO₂", "Capture at the (-1/-2) level of Ba_Hf in monoclinic HfO₂, alone and with a neighbouring defect", "Capture at the (-1/-2) level of Nb_Hf in monoclinic HfO₂, alone and with a neighbouring defect"], "method": "Every value is calculated by DFT, and not measured, in our plane-wave PAW DFT code. Each is under its method's name: the screened hybrid HSE06; DD-r²SCAN, which is r²SCAN with a share of 1/ε∞ = 0.22 of unscreened exact exchange; the middle-range hybrid HISS; or plain r²SCAN, whose gap is too narrow. The cell has 144 sites, on r²SCAN's lattice, with one mean-value k-point and smooth cutoffs centred on 510 eV (HSE06 and HISS) and 540 eV (DD-r²SCAN and r²SCAN). Each charge's start came from a search of many sites, shapes and spins in r²SCAN and HSE06, on an earlier build. HSE06 relaxed those starts. To find two states that a downhill path joins, one charge's structure is then given the other charge and relaxed. Each method relaxed both states at those spins, and followed each along the line through the minima, with closed shells kept unpolarised. Lower electronic states were searched for at both minima's structures, and not at the other points. The points take a looser SCF tolerance than the default, which moved a test's energy by under 0.2 meV. Where the carrier leaves its orbital on the defect, the difference of the two curves is extended as a straight line. Levels have Kumagai and Oba's correction (Phys. Rev. B 89, 195205), and count from that method's own band edges. The ions beyond the cell are added, as a second vibration that a point charge displaces, to the relaxation energies, Huang–Rhys factors, light, barriers and cross-sections. Cross-sections follow Alkauskas, Yan and Van de Walle (Phys. Rev. B 90, 075202), on each method's anharmonic curves. All take HSE06's electron–phonon coupling with the bands within 26 meV of the edge, uncorrected for the cell's charge, and a point charge's Sommerfeld factor at HSE06's harmonic mean mass. That analysis is by our own code. There is no spin–orbit coupling, dispersion term, vibrational entropy or narrowing of the gap by vibrations.", "lab_check": {"result": "This kind missed most of the marks that were set before it was compared with measurements. Only its levels passed. The figures are HSE06's, mostly for Si, Ge and GaN, and no gate oxide or silicon nitride was checked.", "levels": "Passed in HSE06 and DD-r²SCAN, and missed in the other two. 55 of 57 were found, and missed by 0.13 eV on average (10% of the gap), and by up to 0.67. DD-r²SCAN's missed by 0.13, HISS's by 0.18 and r²SCAN's by 0.28. Differences within a host missed by 0.14 eV, which is 90% of their mean size, though those over 0.2 eV had the right sign in 93% of pairs. The only three in oxides (Ga₂O₃ and ZnO) were all about 0.4 eV too shallow (34 to 71% of their depth). HSE06's gaps of GaN and AlN are 8% too narrow, and the other hybrids' 5 to 16% too wide. Oxides' gaps may be further off.", "relaxation_energies": "Missed. 20 were too large by 0.17 eV on average (53% of the measured mean), as an offset and not a factor, and the other hybrids' were larger still. In GaN about 0.07 eV of that comes from how the measured ones are defined. Changes within a host were good to 28%, and those over 0.1 eV had the right sign in 96% of pairs. Ten phonon energies were 37% too low, largely as they leave out the ions beyond the cell.", "light": "Missed. All 16 energies were too low, by 0.45 eV on average (17%; DD-r²SCAN's missed by 12% and HISS's by 11%) and by up to 1.3 in ZnO, though changes over 0.2 eV within a host all had the right sign. Ten widths in GaN were within 11% on average, but their order was unreliable.", "cross_sections": "Missed badly. 30 of 44 got a value. The 16 that release under three times their relaxation energy were off by a median factor of 10, and by up to 10⁵. The other 14 were off by a median factor of about 6,000, and by up to 10¹⁰ or more, nearly all too low, as were all 7 at attractive centres.", "barriers": "Missed. The cross-sections' own had a value for only 11, which missed by 0.02 eV on average, or as much as their size. Of the 16 classical barriers on the curves, 8 were under 0.1 eV, and the rest were 0.12 to 2.3 eV. So a high barrier or a small cross-section here doesn't show that the real capture is slow."}, "known_error": "A random sample, of 69 levels of 25 defects, was repeated in HSE06 in a cell about twice as large, at one k-point. In gaps over 2 eV the levels moved by 0.3% of the gap on average, the relaxation energies by 1.5% of their mean and the barriers by 5% of theirs. In narrower gaps those were 1.3%, 7% and 27%, the last mostly in a few cases. Cross-sections typically moved under twofold, but at worst by over 10⁵ (in Ge). By the later, fuller set of those repeats, about one in nine distances between the minima, and one in seven Huang–Rhys factors, moved by 10% or more. Searching 26 crossings in all coordinates changed their barriers by about 20% of their mean, and lowered 5 by over 0.1 eV. In a small cell, VASP's HSE06 repeated 172 sums of the two relaxation energies to 0.3% of their mean in the wider gaps, and to 0.5% in the narrower. In one more it ended in another electronic state, and was 55% higher. A barrier that rests on an extended curve is rough. Searching 61 defects again, with three times the random moves, found a lower state at 7 of their 183 stable charges (4%).", "definitions": "Q is the mass-weighted distance along the straight line from the higher charge's minimum (x = 0) to the lower's (x = 1). A charge's relaxation energy is its energy at the other's structure above its own minimum. Its phonon energy is from the cell's curvature along Q about that minimum, and its Huang–Rhys factor counts the phonons in its relaxation. A barrier on the curves is the least classical energy at which the two states meet, with the carrier at its band's edge. Tunnelling or a crossing off the line can make a real activation energy far lower, and a repulsive centre's field adds to it. Marcus's is (released − λ)²/4λ, for the mean relaxation energy λ, where the two are within twofold. A capture is inverted if it releases more than the final charge's relaxation energy. Light's energies are vertical ones, between the level and that band's edge. They're given where they lie in the gap and both charges keep the carrier on the defect, and don't show that it glows. A width is at half height, for a Gaussian. It takes one vibration along the line for all those in the cell, and so is narrower than they would give wherever soft and stiff ones both take part. A cross-section is for direct capture by many phonons alone, into one final structure, and is the coefficient over √(3kT/m), with the density-of-states mass. It leaves out capture through excited or hydrogen-like states, other vibrations, Auger capture and light, so a real one can be far larger. The carrier is taken to be in its band, though many oxides trap holes by themselves. A host's atom between the sites, with an empty site beside it, has sometimes just swung aside by about 1 Å, with its bonds whole. A small v is a vacancy.", "notes_with_values_in_HSE06_unless_they_name_another_method": ["In this host HSE06 traps a hole with no defect, about 0.11 eV from its band's edge. So a defect binds one only by as much as its level is deeper than that."], "band_gap_eV": {"HSE06": 5.72, "DD-r²SCAN": 6.58, "HISS": 6.58, "r²SCAN": 4.59}, "level_above_valence_band_eV": {"HSE06": 4.27, "DD-r²SCAN": 4.63, "HISS": 4.7, "r²SCAN": 3.58}, "distance_between_the_minima_u½Å": {"HSE06": 2.12, "DD-r²SCAN": 2.22, "HISS": 2.22, "r²SCAN": 2.06}, "longest_move_of_an_atom_Å": {"HSE06": 0.23, "DD-r²SCAN": 0.25, "HISS": 0.25, "r²SCAN": 0.22}, "part_of_each_relaxation_energy_from_ions_beyond_the_cell_eV": 0.28, "states": [{"charge": -1, "net_spin_μB": 0, "structure_in_HSE06": "One Ba lies on a 7-fold site of Hf, with 7 O at 2.34 to 2.58 Å. One Nb lies on a 7-fold site of Hf, with 7 O at 1.85 to 2.34 Å. Those two atoms are 3.36 Å apart.", "relaxation_energy_eV": {"HSE06": 1.0, "DD-r²SCAN": 1.04, "HISS": 1.09, "r²SCAN": 0.91}, "phonon_energy_meV": {"HSE06": 37, "DD-r²SCAN": 37, "HISS": 38, "r²SCAN": 36}, "Huang_Rhys_factor": {"HSE06": 22.0, "DD-r²SCAN": 24.0, "HISS": 25.0, "r²SCAN": 21.0}}, {"charge": -2, "net_spin_μB": 1, "structure_in_HSE06": "One Ba lies on a 7-fold site of Hf, with 7 O at 2.35 to 2.58 Å. One Nb lies on a 7-fold site of Hf, with 7 O at 1.92 to 2.38 Å. Those two atoms are 3.33 Å apart.", "relaxation_energy_eV": {"HSE06": 1.0, "DD-r²SCAN": 1.05, "HISS": 1.11, "r²SCAN": 0.89}, "phonon_energy_meV": {"HSE06": 37, "DD-r²SCAN": 36, "HISS": 38, "r²SCAN": 35}, "Huang_Rhys_factor": {"HSE06": 23.0, "DD-r²SCAN": 25.0, "HISS": 25.0, "r²SCAN": 21.0}}], "electron_capture": {"reaction": "Ba_Hf–Nb_Hf(-1) + e⁻ → Ba_Hf–Nb_Hf(-2)", "centre": "repulsive", "energy_released_eV": {"HSE06": 1.45, "DD-r²SCAN": 1.95, "HISS": 1.88, "r²SCAN": 1.0}, "barrier_rests_on_an_extended_curve_in": "HISS and r²SCAN", "barrier_on_the_curves_eV": {"HSE06": 0.05, "r²SCAN": 0.0}, "Marcus's_barrier_eV": {"HSE06": 0.05, "DD-r²SCAN": 0.19, "HISS": 0.14, "r²SCAN": 0.0}, "emitted_light_eV": {"HSE06": 0.44, "DD-r²SCAN": 0.89, "HISS": 0.77, "r²SCAN": 0.11}, "its_width_at_0_K_eV": {"DD-r²SCAN": 0.53, "HISS": 0.55}, "absorbed_light_that_frees_the_carrier_eV": {"HSE06": 2.45, "DD-r²SCAN": 2.99, "HISS": 2.97, "r²SCAN": 1.91}, "direct_multiphonon_cross_section_at_300_K_cm²": {"HSE06": 4.5e-17, "DD-r²SCAN": 1.5e-18, "HISS": 6e-18, "r²SCAN": 1.4e-16}, "its_range_among_the_hybrids_in_decades": 1.5, "in_HSE06": {"coupling_eV_per_u½Å": 0.037, "coupling_taken_at": "Ba_Hf–Nb_Hf(-2)", "Sommerfeld_factor_at_300_K": 0.009, "coefficient_at_300_K_cm³_per_s": 4.2e-10, "cross_section_cm²": {"150 K": 8.5e-18, "450 K": 1e-16}, "its_activation_energy_near_300_K_eV": 0.06}}, "hole_capture": {"reaction": "Ba_Hf–Nb_Hf(-2) + h⁺ → Ba_Hf–Nb_Hf(-1)", "centre": "attractive", "energy_released_eV": {"HSE06": 4.27, "DD-r²SCAN": 4.63, "HISS": 4.7, "r²SCAN": 3.58}, "barrier_on_the_curves_eV": {"HSE06": "over 2.5", "DD-r²SCAN": "over 2.5", "HISS": "over 2.5"}, "Marcus's_barrier_eV": {"HSE06": "over 2.5", "DD-r²SCAN": "over 2.5", "HISS": "over 2.5", "r²SCAN": 2.01}, "emitted_light_eV": {"HSE06": 3.27, "DD-r²SCAN": 3.59, "HISS": 3.6, "r²SCAN": 2.67}, "its_width_at_0_K_eV": {"HSE06": 0.52, "DD-r²SCAN": 0.52, "HISS": 0.54, "r²SCAN": 0.5}, "absorbed_light_that_frees_the_carrier_eV": {"HSE06": 5.28, "DD-r²SCAN": 5.69, "HISS": 5.81, "r²SCAN": 4.47}, "doubts_on_the_cross_section": "In HSE06 the capture releases over three times its relaxation energy, where one vibration gives far too little, and other routes usually take over. An attractive centre often captures much faster through its hydrogen-like states.", "direct_multiphonon_cross_section_at_300_K_cm²": {"HSE06": "under 1e-24", "DD-r²SCAN": "under 1e-24", "HISS": "under 1e-24", "r²SCAN": "under 1e-24"}, "in_HSE06": {"coupling_eV_per_u½Å": 0.02, "coupling_taken_at": "Ba_Hf–Nb_Hf(-1)", "Sommerfeld_factor_at_300_K": 30.0}}, "agreement_between_methods": {"the_level_lies": {"in the gap's upper half": "HSE06, DD-r²SCAN, HISS and r²SCAN"}, "the_lower_barrier_on_the_curves_is": {"the electron's": "HSE06, DD-r²SCAN, HISS and r²SCAN"}, "the_electron's_capture_is": {"inverted": "HSE06, DD-r²SCAN, HISS and r²SCAN"}, "the_hole's_capture_is": {"inverted": "HSE06, DD-r²SCAN, HISS and r²SCAN"}, "range_of_λ_among_the_hybrids_as_percent_of_its_mean": 10}, "atoms_in_HSE06": {"orbital_that_takes_the_carrier": "By Löwdin's projections at x = 0.5 and one k-point, which can make like atoms differ, it has 71% on Nb1 (mostly d) and 6% on O1 (mostly p), and 1% on the half of the atoms that is furthest from the defect.", "bonds_and_near_distances_that_change_most_Å_from_-1_to_-2": ["O2–Hf1 3.184 → 2.999", "Hf3–O1 2.141 → 1.995", "O1–Nb1 1.848 → 1.984", "Hf2–O7 2.468 → 2.367", "O3–Nb1 1.961 → 2.052", "O13–Hf3 2.180 → 2.257"], "columns": "atom | place at x = 0, in Å from the defect's middle | move to x = 1, in Å | moments at x = 0 and 1, in μB | Bader charges likewise", "nearest_atoms": ["Ba1 | -1.17 0.15 -1.19 | -0.01 -0.01 0.04 | 0.00 0.01 | 1.55 1.54", "Nb1 | 1.17 -0.15 1.19 | 0.06 0.02 -0.06 | 0.00 0.75 | 2.90 2.52", "O1 | -0.34 0.92 1.12 | -0.09 0.04 0.01 | 0.00 0.04 | -1.21 -1.29", "O2 | 0.87 -0.81 -0.56 | 0.11 0.15 -0.14 | 0.00 0.00 | -1.26 -1.29", "O3 | 0.02 -1.61 1.80 | -0.01 -0.04 -0.02 | 0.00 0.03 | -1.30 -1.34", "O4 | 1.88 1.32 2.51 | -0.02 0.04 0.04 | 0.00 0.02 | -1.37 -1.39", "O5 | 2.27 -1.13 2.72 | 0.03 -0.01 0.01 | 0.00 0.02 | -1.37 -1.39", "O6 | 2.26 1.44 -0.06 | 0.04 0.06 -0.01 | 0.00 0.01 | -1.40 -1.40", "O7 | 3.00 -1.23 0.23 | 0.04 -0.08 -0.08 | 0.00 0.01 | -1.37 -1.38", "O8 | -0.12 2.17 -1.81 | 0.01 -0.02 -0.01 | 0.00 0.00 | -1.33 -1.33", "O9 | -2.16 -1.38 -2.73 | 0.00 0.00 0.00 | 0.00 0.00 | -1.39 -1.39", "O10 | -2.57 -1.42 0.21 | -0.03 -0.01 0.01 | 0.00 0.00 | -1.38 -1.39", "O11 | -2.54 1.48 -2.89 | 0.01 -0.01 0.01 | 0.00 0.00 | -1.40 -1.40", "O12 | -2.94 1.53 0.06 | -0.05 0.00 -0.01 | 0.00 0.00 | -1.40 -1.40", "Hf1 | 3.82 0.29 -1.04 | -0.01 0.00 0.00 | 0.00 0.01 | 2.77 2.77", "Hf2 | 1.68 -2.35 -1.53 | 0.02 0.03 0.02 | 0.00 0.01 | 2.76 2.75", "Hf3 | -1.74 2.47 1.56 | 0.03 -0.04 -0.01 | 0.00 0.02 | 2.77 2.74", "O13 | -2.79 4.00 2.72 | -0.02 0.02 0.01 | 0.00 0.00 | -1.41 -1.41"]}, "curves_in_HSE06": {"columns": "x | Q in u½Å | the cell's energy in eV above its own minimum, of Ba_Hf–Nb_Hf(-1) | of Ba_Hf–Nb_Hf(-2). Brackets mark a point that the curve leaves out, as one charge's electrons are changing their state there or before it, and a dash one that wasn't obtained.", "points": ["-1.72 | -3.66 | 2.620 | –", "-1.29 | -2.75 | 1.417 | –", "-0.87 | -1.85 | 0.615 | (2.290)", "-0.44 | -0.92 | 0.148 | 1.467", "0.00 | 0.00 | 0.000 | 0.718", "0.25 | 0.53 | 0.046 | 0.405", "0.50 | 1.06 | 0.183 | 0.181", "0.75 | 1.59 | 0.406 | 0.045", "1.00 | 2.12 | 0.715 | 0.000", "1.44 | 3.06 | 1.463 | 0.143", "1.90 | 4.03 | 2.528 | 0.608", "2.35 | 4.99 | 3.887 | 1.415", "2.81 | 5.97 | 5.604 | 2.622"]}, "host_crystal": {"primitive_cell_Å": ["5.1136 0.0000 -0.0068", "0.0000 5.1816 0.0000", "-0.8647 0.0000 5.2237"], "supercell_matrix": [[-1, 2, -1], [1, 2, 1], [2, -1, -1]], "nearest_image_Å": 12.4, "means_over_directions_in_r²SCAN": {"optical_permittivity": 4.55, "static_permittivity": 17.6, "mean_longitudinal_optical_phonon_meV": 83}, "masses_of_one_band_and_valley_in_HSE06": {"electron": {"density_of_states": 1.6, "harmonic_mean": 1.3}, "hole": {"density_of_states": 3.1, "harmonic_mean": 2.7}}}, "run_times": ["HSE06 relaxation and search for lower electronic states in our DFT code, 3 runs (144 atoms): 32 to 42 s each on one H100.", "HSE06 in our DFT code: both charges' relaxations, the points of both curves, and the searches for lower electronic states (144 atoms): 265 s on one H100.", "HSE06 relaxation of the perfect supercell, and band edges in the primitive cell, in our DFT code (144 atoms): 19 s on one H200.", "HSE06 electron–phonon couplings with the band edges in our DFT code (144 atoms): 174 s on one H100.", "DD-r²SCAN in our DFT code: both charges' relaxations, the points of both curves, and the searches for lower electronic states (144 atoms): 334 s on one H100.", "DD-r²SCAN relaxation of the perfect supercell, and band edges in the primitive cell, in our DFT code (144 atoms): 17 s on one H200.", "HISS in our DFT code: both charges' relaxations, the points of both curves, and the searches for lower electronic states (144 atoms): 326 s on one H100.", "HISS relaxation of the perfect supercell, and band edges in the primitive cell, in our DFT code (144 atoms): 49 s on one H200.", "r²SCAN in our DFT code: both charges' relaxations, the points of both curves, and the searches for lower electronic states (144 atoms): 1,362 s on 32 vCPUs (AMD EPYC 9755).", "r²SCAN relaxation of the perfect supercell, and band edges in the primitive cell, in our DFT code (144 atoms): 20 s on 32 vCPUs (AMD EPYC)."]}